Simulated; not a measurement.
{"material": "amorphous Sb₄₃Te₅₇", "family": "infrared chalcogenide glasses", "design": {"base": "Te", "second": "Sb", "second_percent": 43, "third": null, "third_percent": 0, "fourth": null, "fourth_percent": 0}, "nominal_atomic_percent": {"Sb": 43.0, "Te": 57.0}, "method": "A learned potential (a NEP) cooled 6 melts of about 100 atoms (starting temperature 1200 K) at 2.1 to 6.3 K/ps, under 0.3 GPa, and another, PET-MAD, annealed them. r²SCAN+rVV10 then relaxed each glass's atoms and volume at 0 K. The melts were cooled under a load, which was chosen to bring six trial glasses near their measured densities. So fast a quench leaves more disorder than a real glass has, and the composition may really crystallise or unmix. The cells were relaxed in r²SCAN+rVV10 at one k-point, without spin, first by VASP and then more tightly by our DFT code, which moved a cell's atoms by up to 1.02 Å. The density, the neighbours, the spectrum and HSE06's levels are our DFT code's, of the cells as it left them. The moduli, the formation energy and any dielectric constant are VASP's, of the cells as VASP had left them. A cell counts as relaxed if no force is over 0.15 eV/Å. A learned potential proposes how the ions follow a strain or a field, and directions in which it slides are pinned. That can leave one cell's modulus a fifth too high. The moduli are Voigt's averages, an upper bound. Neighbours are counted within 0.4 Å of the sum of their covalent radii but not across four-membered rings, and their means are over the atoms. The mean bond length averages each kind of bond's median. The formation energy is from the elements' crystals and molecules, whose runs had their own cutoff and k-meshes, with no correction. The electrons' responses are plain r²SCAN's. The spectrum is our DFT code's, of independent electrons on a 2×2×2 mesh, with the empty bands raised by HSE06's shift. Tauc's line is fitted where α is 100,000 to 400,000 per cm. The index is at 1550 nm, from that spectrum alone. The index leaves out the defects' absorption, below the Tauc gap or under 0.25 eV in r²SCAN. From that cut up to the foot of the range of Tauc's fit, or to 0.2 eV above the cut if that is higher, ε₂ is capped by a curve of Tauc's form, (1 − cut/E)², which is scaled to meet the spectrum there, so that ε₂ falls to zero with no step. That shape is a choice. The index's standard error holds the cut and the cap still. A nearly gapless cell's index can be a fifth from the others'. The gap between a cell's HSE06 levels is left out where its gap at Γ in r²SCAN+rVV10 is under 0.25 eV, as such a cell may have a lower state with spin. In plain r²SCAN the mean gap of the cells whose HSE06 gaps are given is 0.56 eV at Γ, but 0.35 eV on the spectrum's mesh, so a gap at Γ can overstate a cell's band gap.", "check_against_measurements": {"summary": "Against measurements on chalcogenide films and glasses, this method's mean error, and its root-mean-square error in a change, were: density 3% low and 4% (32 cases, and 1 with no value); Young's modulus 14% low and 20% (32 cases); index 7% high and 11% (18 cases); dielectric constant κ 4% high and 24% (8 cases, and 2 with no value); Tauc gap 22% low and 29% (27 cases). Over amorphous materials of all sorts, they were 1% high and 2% for 50 bond lengths, and 1% high and 13% for 53 coordination numbers. Between like materials the Tauc gap did no better than predicting no change. There were too few cases to judge dielectric constant κ. No formation energy or thermal conductivity was compared. The check didn't have the cap on the spectrum, or our DFT code's relaxation, spectra and levels, so the errors with those are untested.", "properties": {"density": {"bar": "met", "least_change_taken_as_resolved": "10%"}, "Young's modulus": {"bar": "missed, with an error in a change of 20%, against a bar of 13% and 44% for predicting no change", "least_change_taken_as_resolved": "22%"}, "refractive index": {"bar": "missed, with an error in a change of 11%, against a bar of 3.5% and 22% for predicting no change", "least_change_taken_as_resolved": "13%"}, "mean bond length": {"bar": "missed, with an error in a change of 2.7% among films, against a bar of 2% and 22% for predicting no change", "least_change_taken_as_resolved": "4%"}, "mean coordination number": {"bar": "missed, with an error in a change of 13% (15% among films), against a bar of 10% and 69% for predicting no change", "least_change_taken_as_resolved": "17%"}}, "failed": {"Tauc gap, between like materials": "an error in a change of 29%, against a bar of 9% and 24% for predicting no change"}}, "density_g_per_cm3": {"mean": 5.868, "standard_error": 0.023, "cells": 6}, "youngs_modulus_gpa": null, "refractive_index": {"mean": 4.833, "standard_error": 0.078, "cells": 6}, "tauc_gap_ev": {"mean": 0.733, "standard_error": 0.024, "cells": 6}, "mean_coordination": {"mean": 2.627, "standard_error": 0.021, "cells": 6}, "mean_bond_length_angstrom": {"mean": 2.882, "standard_error": 0.004, "cells": 6}, "formation_energy_ev_per_atom": {"mean": 0.011, "standard_error": 0.002, "cells": 6}, "reuss_lower_bound_on_youngs_modulus_gpa": null, "neighbours": {"Sb": {"Sb": {"number": 0.566, "median_distance_angstrom": 2.923}, "Te": {"number": 2.663, "median_distance_angstrom": 2.878}}, "Te": {"Sb": {"number": 2.009, "median_distance_angstrom": 2.878}, "Te": {"number": 0.164, "median_distance_angstrom": 2.869}}}, "spectrum": {"note": "Near and below the gap it includes the defect states that so fast a quench leaves. There one cell's transition can dominate, and so coarse a mesh can exaggerate it.", "photon_energy_ev": [0.2, 0.7, 1.2, 1.7, 2.2, 2.7, 3.2, 3.7], "epsilon_2": [0.0, 3.535, 9.114, 18.777, 23.948, 23.119, 19.197, 14.889]}, "each_cells_hse06_gap_between_levels_at_gamma_ev": [0.757, null, 0.445, 0.832, 0.922, 0.919], "hse06_shift_of_the_spectrum_ev": 0.252, "each_cells_refractive_index": [4.799, 4.621, 4.737, 5.175, 4.796, 4.849], "notes_on_the_results": {"why_null": "Values of youngs_modulus_gpa and reuss_lower_bound_on_youngs_modulus_gpa that aren't known to be sound are left out.", "remarks": ["6 of the 6 melts showed Bragg peaks at first, and ended amorphous only when cooled again, faster.", "Cell 1 gave no response to a field. As VASP had left it, its Born charges missed their sum rule by over 0.1 e an atom, as a stalled run's can, and it is left out.", "Cell 2 gave no response to a field. As VASP had left it, its gap in r²SCAN is under 0.25 eV, which is too narrow for a finite field.", "Cell 3 gave no response to a field. As VASP had left it, its gap in r²SCAN is under 0.25 eV, which is too narrow for a finite field.", "Cell 4 gave no response to a field. The electrons didn't reach self-consistency.", "HSE06's highest filled and lowest empty levels at Γ may be a defect's.", "HSE06's shift is how much further apart it puts the six levels on each side of the gap, on average, than r²SCAN does.", "Tauc's line is fitted to the cells' mean r²SCAN spectrum of independent electrons, raised by HSE06's shift, where α is 100,000 to 400,000 cm⁻¹.", "The cells that have a spectrum have a mean density of 5.868 g/cm³.", "These cells' mean spectrum absorbs at the index's wavelength (α is about 30,000 cm⁻¹, before any cap), so that figure is the real part.", "The index depends on the place and the shape of its cut. With a linear ramp from 0.2 eV below the cut to 0.2 eV above it, in place of the cap, it would be 4.868."]}, "run_times": ["melt and quench on a learned NEP in LAMMPS, and an anneal on PET-MAD-S 1.6, 6 runs (98 to 102 atoms): 1,034 to 1,215 s each on 4 vCPUs (AMD EPYC).", "r²SCAN+rVV10 relaxation in our DFT code, 6 runs (98 to 102 atoms): 55 to 194 s each on 8 vCPUs (AMD EPYC).", "r²SCAN optical spectrum and HSE06 levels in our DFT code, 6 runs (98 to 102 atoms): 120 to 310 s each on 16 vCPUs (AMD EPYC, Intel Xeon)."]}